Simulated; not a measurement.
{"formula": "CuHfSnS4", "space_group": "Imma", "property": "electric field gradients and quadrupole couplings", "method": {"name": "r²SCAN", "program": "dft", "known_error": "In our tests on 74 crystals, 83 quadrupole couplings of various elements lay typically 10% from the measured ones, and within 25% four times in five, though small ones can be far off."}, "notes": ["The gradients are for atoms at rest. Vzz is the tensor's principal value of largest size. A coupling is the size of eQVzz/h, for the isotope's tabulated quadrupole moment Q (Stone, IAEA, INDC(NDS)-0833, 2021). A site's number counts its element's sites in the structure's order.", "Spin–orbit coupling is left out, which can move the gradients at and beside Hf and Sn. In our tests it moved some heavy elements' by next to nothing, and Bi's in Bi₂Se₃ by over half."], "caution": "Some of these results are doubtful; see the notes after them.", "values": {"sites": {"Cu": {"Vzz_1e21_V_per_m2": -1.09, "asymmetry": 0.96, "Vzz_axis": "along a", "isotope": "63Cu", "quadrupole_coupling_size_MHz": 5.82, "highest_NQR_line_MHz": 3.33}, "Hf": {"Vzz_1e21_V_per_m2": -8.08, "asymmetry": 0.36, "isotope": "177Hf", "quadrupole_coupling_size_MHz": 658, "highest_NQR_line_MHz": 139}, "Sn": {"Vzz_1e21_V_per_m2": 2.63, "asymmetry": 0.31}, "S1": {"Vzz_1e21_V_per_m2": 4.69, "asymmetry": 0.76, "isotope": "33S", "quadrupole_coupling_size_MHz": 7.87, "highest_NQR_line_MHz": 4.3}, "S2": {"Vzz_1e21_V_per_m2": -5.0, "asymmetry": 0.67, "isotope": "33S", "quadrupole_coupling_size_MHz": 8.39, "highest_NQR_line_MHz": 4.49}}}, "structure": {"cell": {"a": 7.352, "b": 7.432, "c": 10.743}, "sites": [["Cu", "4e", 0, 0.25, 0.6237], ["Hf", "4c", 0.25, 0.25, 0.25], ["Sn", "4a", 0, 0, 0], ["S", "8h", 0, 0.0085, 0.249], ["S", "8i", 0.2415, 0.25, 0.4856]], "relaxed_in": "r²SCAN", "starting_structure": "a calculated one from the Alexandria database"}, "ground_state": {"method": "r²SCAN", "program": "dft", "energy_above_hull_meV_per_atom": 61, "magnetic_order": "none"}, "notes_on_the_results": {"notes": ["By Löwdin's projections, Cu's d orbitals hold 9.78 electrons, and dxy + dx²−y² − (dxz + dyz)/2 − dz² is −0.03, with z along the axis of Vzz. These counts move charge from anions to cations, so they compare only between sites with like neighbours, and to about 0.03 electron. A positive imbalance makes Vzz more positive, but uneven p orbitals, which aren't counted, often outweigh it.", "At Hf, Sn, S1 and S2, a coarser mesh of k-points may change the gradient by up to a quarter, or by 0.04 × 10²¹ V/m² where it is small.", "Where the asymmetry is near 1, Vzz's sign and axis say little."]}, "run_times": {"this_property": ["r²SCAN single point with electric field gradients, 2 runs (14 atoms): 13 s (300 k-points) and 45 s (9×9×9 k-mesh) on 16 vCPUs.", "r²SCAN single point (14 atoms, 300 k-points): 17 s on 16 vCPUs (AMD EPYC).", "Together these used 20 vCPU-minutes."]}}